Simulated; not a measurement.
{"formula": "Pd12Au3In", "space_group": "P4/mmm", "property": "band gap", "method": {"name": "HSE06, without phonons or spin–orbit coupling", "program": "dft", "known_error": "In our tests HSE06 closed several narrow gaps, of up to 0.3 eV, and an optical one of 0.75 eV. A zero can also be false where the real crystal has a lower symmetry."}, "caution": "The crystal's structure or ground state is in some doubt; see the notes after the results.", "values": {"band_gap_eV": 0.0}, "structure": {"cell": {"a": 3.981, "c": 15.788}, "sites": [["Pd", "1a", 0, 0, 0], ["Pd", "1b", 0, 0, 0.5], ["Pd", "2g", 0, 0, 0.2489], ["Pd", "4i", 0, 0.5, 0.1245], ["Pd", "4i", 0, 0.5, 0.3748], ["Au", "1c", 0.5, 0.5, 0], ["Au", "2h", 0.5, 0.5, 0.2496], ["In", "1d", 0.5, 0.5, 0.5]], "relaxed_in": "r²SCAN", "starting_structure": "a calculated one from the Alexandria database"}, "ground_state": {"method": "r²SCAN", "program": "dft", "energy_above_hull_meV_per_atom": 7, "band_gap_eV": 0.0, "band_gap_with_spin_orbit_eV": 0.0, "magnetic_order": "ferromagnetic", "kind_of_order_is_decided_in_this_method": false}, "notes_on_the_results": {"notes": ["Neither spin has a gap at the Fermi level in HSE06.", "The remaining notes are on the crystal's structure and ground state.", "DFT often gives a metal weak moments that the real one lacks, so this one's may not be real.", "Spin–orbit coupling takes the ground state's largest spin moment from 0.18 to 0.07 μB."]}, "run_times": {"this_property": ["HSE06 single point with band energies (16 atoms, 98 k-points, bands at 10 k-points, spin-polarised): 3.7 min on 32 vCPUs (Intel Xeon)."]}}